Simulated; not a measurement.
{"formula": "FeB12H12", "space_group": "P-1", "property": "band gap", "method": {"name": "HSE06, without phonons or spin–orbit coupling", "program": "dft", "known_error": "In our tests on 44 magnetic insulators of 3d metals, HSE06 missed the measured gap, mostly an edge of absorption, by 0.7 eV on average, and was usually too wide."}, "notes": ["Whether the gap is direct is judged in the zone of the magnetic cell, which is twice as large as the crystal's primitive cell and folds its bands.", "HSE06 can open a false gap in a magnetic chalcogenide, pnictide or intermetallic compound of V, Cr, Fe, Co or Ni that is really a metal, or make a real gap far too wide: in one of our tests three times the measured one.", "Excitations within a partly filled d shell can absorb light far below this gap.", "The remaining notes are on the crystal's structure and ground state.", "r²SCAN+rVV10 can choose the wrong magnetic order, or give one to a crystal that really has none."], "structure": {"cell": {"a": 6.499, "b": 6.666, "c": 11.423, "alpha": 80.45, "beta": 79.11, "gamma": 69.33}, "sites": [["Fe", "2i", 0.1876, 0.2028, 0.2374], ["B", "2i", 0.0372, 0.5694, 0.2021], ["B", "2i", 0.0402, 0.9331, 0.2958], ["B", "2i", 0.0542, 0.1486, 0.8189], ["B", "2i", 0.0564, 0.2866, 0.6695], ["B", "2i", 0.1849, 0.4806, 0.329], ["B", "2i", 0.1875, 0.6993, 0.0877], ["B", "2i", 0.1879, 0.7056, 0.3877], ["B", "2i", 0.1907, 0.9243, 0.1462], ["B", "2i", 0.3352, 0.472, 0.1796], ["B", "2i", 0.3382, 0.8355, 0.2733], ["B", "2i", 0.4297, 0.5533, 0.2943], ["B", "2i", 0.4316, 0.6919, 0.145], ["H", "2i", 0.0606, 0.8921, 0.6663], ["H", "2i", 0.0617, 0.5404, 0.8218], ["H", "2i", 0.1862, 0.3113, 0.3902], ["H", "2i", 0.1884, 0.6939, 0.9843], ["H", "2i", 0.1886, 0.7094, 0.4911], ["H", "2i", 0.1908, 0.093, 0.0845], ["H", "2i", 0.2206, 0.0425, 0.858], ["H", "2i", 0.224, 0.2818, 0.6052], ["H", "2i", 0.4009, 0.3121, 0.9192], ["H", "2i", 0.4046, 0.5533, 0.666], ["H", "2i", 0.4358, 0.297, 0.1417], ["H", "2i", 0.4371, 0.9455, 0.2969]], "relaxed_in": "r²SCAN+rVV10", "starting_structure": "a guess, made by putting other elements into another crystal's structure, and relaxing or resizing it with learned potentials"}, "values": {"band_gap_eV": 3.4, "gap_type": "direct", "least_direct_gap_eV": 3.4}, "ground_state": {"method": "r²SCAN+rVV10", "program": "dft", "energy_above_hull_meV_per_atom": 0, "band_gap_eV": 1.0, "magnetic_order": "antiferromagnetic"}, "notes_on_the_results": {"notes": ["The remaining notes are on the crystal's structure and ground state.", "The crystal's relaxation began in space group C2/c with 50 atoms in the primitive cell, and didn't keep that symmetry."]}, "run_times": {"this_property": ["HSE06 single point with band energies (100 atoms, 6 k-points, bands at 6 k-points, spin-polarised): 83 s on 32 vCPUs (Intel Xeon)."]}}